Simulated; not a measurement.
{"formula": "TiNb6V", "space_group": "Cmmm", "property": "magnetic ordering temperature, exchange couplings and magnons", "method": {"name": "r²SCAN linear response, with a classical Monte Carlo", "program": "The DFT code and UppASD 6.0.2"}, "notes": ["The spins are turned slightly, with all the electrons free to relax, and the energy is mapped on E = −Σ J e·e over pairs of unit vectors, so a positive J favours parallel spins.", "The model leaves out anisotropy, which can hold a collinear order against a small gain.", "The Curie–Weiss temperature is much rougher than an ordering temperature, and can have the wrong sign where couplings compete.", "A coupling's neighbours are the number of such pairs that an atom of its first site has, on average.", "An element's sites are numbered as they come in the structure.", "The remaining notes are on the crystal's structure and ground state.", "r²SCAN can give a metal moments that are too large, or that the real one lacks, and can choose the wrong order."], "caution": "Some of these results are doubtful; see the notes after them.", "structure": {"cell": {"a": 6.576, "b": 9.335, "c": 4.567}, "sites": [["Ti", "2a", 0, 0, 0], ["Nb", "4e", 0.25, 0.25, 0], ["Nb", "4h", 0.2589, 0, 0.5], ["Nb", "4j", 0, 0.2472, 0.5], ["V", "2b", 0.5, 0, 0]], "relaxed_in": "r²SCAN", "starting_structure": "a calculated one from the Alexandria database"}, "values": {"curie_temperature_K": null, "mean_field_temperature_K": null, "curie_weiss_temperature_K": 229, "model_keeps_the_order": false, "magnon_bandwidth_meV": null, "mean_spins_by_hirshfeld_partitioning_μB": {"V": 1.57}, "chief_couplings": [{"pair": "V–V", "distance_Å": 4.57, "neighbours": 2, "J_meV": 8.1}, {"pair": "V–V", "distance_Å": 5.71, "neighbours": 4, "J_meV": -1.2}, {"pair": "V–V", "distance_Å": 6.58, "neighbours": 2, "J_meV": 2.6}, {"pair": "V–V", "distance_Å": 7.31, "neighbours": 8, "J_meV": 5.0}, {"pair": "V–V", "distance_Å": 9.13, "neighbours": 2, "J_meV": 3.7}, {"pair": "V–V", "distance_Å": 9.34, "neighbours": 2, "J_meV": 4.2}, {"pair": "V–V", "distance_Å": 11.25, "neighbours": 4, "J_meV": 1.5}]}, "ground_state": {"method": "r²SCAN", "program": "dft", "energy_above_hull_meV_per_atom": 43, "magnetic_order": "ferrimagnetic"}, "notes_on_the_results": {"notes": ["In this calculation it is a metal. The moments on Ti (0.74 μB) and Nb2 (0.14 μB) count as induced, and not as spins. Induced moments are by Hirshfeld's partitioning. The spins of V are given the atoms' own moments, by Hirshfeld's partitioning, since the DFT code's figure for the moment that turns with each is much smaller, or of the other sign. The magnons depend on that choice, and are rough.", "All of one atom's couplings add up to: V +59.2 meV. The model fades them out between 12 and 24 Å, and each sum is of the faded ones, though the chief couplings are given whole.", "Cooled in UppASD, the model ends in a spiral with a period of about 26 Å, 5.0 meV per spin below this order. That gain is 14.4% of the cooled state's energy. In that state the V–V pairs at 7.31 Å that are parallel in this order have a mean cosine of +0.71, and the V–V pairs at 11.83 Å that are parallel in this order have a mean cosine of −0.71.", "In a classical Monte Carlo (UppASD) the cooled state orders at 214 K, against 260 K in mean field. Since that state isn't the collinear order that was calculated, neither of its temperatures is given as a value. Couplings from small turns may not hold so far from the calculated order, so they suggest only that turning some spins would lower it.", "The response is on a k-mesh of 756 points, with a smearing of 0.1 eV.", "A metal's distant couplings converge slowly. In our test on 142 metals of up to 16 atoms, by the force theorem, a k-mesh 1.5 times as fine, with the couplings faded out by 36 Å, changed the mean-field temperature by a median 1%. It changed those stiffnesses and magnon speeds that we would give as values by a median 3%, and one in ten by over 14%, and it reversed the order's stability against small turns in 9 of the metals."]}, "run_times": {"this_property": ["r²SCAN single point (8 atoms, 96 k-points, spin-polarised, light settings): 11 s on 4 vCPUs (AMD EPYC).", "r²SCAN single point with exchange couplings (8 atoms, 756 k-points, spin-polarised): 28 min on 16 vCPUs (Intel Xeon).", "UppASD, classical Heisenberg Monte Carlo temperature scan with the model's ground state (1 spin and 208 couplings per cell, supercells of some thousands of spins): 4.5 min on 2 vCPUs (AMD EPYC).", "Together these used 7.6 vCPU-hours."]}}